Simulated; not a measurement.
{"material": "Zr₂Ga on 4H-SiC(0001)", "family": "contacts to silicon carbide", "design": {"semiconductor": "4H-SiC", "face": "(0001)", "contact": "Zr2Ga"}, "name": "Zr₂Ga on 4H-SiC(0001)", "semiconductor": "4H-SiC", "semiconductor_face": "(0001)", "contact": "Zr2Ga", "contact_structure": "relaxed from COD 1524521", "contact_space_group": "I4/mcm", "spin": "none, so any magnetic order is left out", "terminating_element": null, "segregated_element": null, "method": "Periodic cells of alternating semiconductor and contact, each with two interfaces and its own orientation of the contact, which takes the strain. The learned potential PET-MAD chose each cell's endings and arrangement. Our DFT code then relaxed all but the semiconductor's middle in r²SCAN (PAW, 480 eV). A barrier joins r²SCAN's Fermi level to the bulk's HSE06 band edges through the electrostatic potential in that middle, with spin–orbit coupling in the valence edge. It is the named face's, and the interface energy is the mean of that face's and the opposite one's. The interface energy is against the bulk semiconductor and the strained contact, whose strain energy is the learned potential's, at the chemical potentials given, which are in the middle of any range that is left free, and against the pure element for any added atoms. That with no reservoir has each cell at the potentials that favour it least, of those that the two crystals allow. A relaxation has settled once its forces are under 0.12 eV/Å and the next step promises under 0.03 eV, or once they are under 0.35 eV/Å and two steps have gained under 0.03 eV.", "check_against_measurements": {"summary": "This method failed its comparison with measurements on such contacts. Against 8 published barriers of cleanly laid or reacted contacts on bare 6H-SiC, it was 0.39 eV off (root mean square), and 0.18 eV too high on average. Seven more, on oxygen-covered 3C-SiC, were 0.71 eV too low. Over all 15, the difference between two contacts was 0.51 eV off, which is worse than the 0.41 eV of predicting none, and had the right sign in only 12 of 23 pairs that differ by 0.2 eV or more. Most compounds, and interface energies, are unchecked. The calculated gaps are 0.11 to 0.14 eV under the measured ones in Hara's thesis (Kyoto University). So these values are this method's, and aren't known to be a real contact's.", "properties": {}}, "notes": ["with one cell, the barrier is that of the arrangement found, and another search could give a different one", "on this polar face the barrier is rough, as the potential's slope in the semiconductor's middle is followed in a straight line to the face", "every interface is clean and at 0 K; the search lets the outer 3 to 4 Å of each crystal mix, which for a reactive metal can take up most or all of the contact, as that may be only 11 Å thick", "the search is short and can miss the lowest arrangement, and the barriers have no image lowering or band bending", "the k-mesh is shifted to leave out the zone's centre, so states at a band's very edge aren't sampled; a negative barrier means that the Fermi level lies in the band, and its size is rough", "VASP supplied the band edges' small steps from the k-mesh to the true extrema, and the spin–orbit shift", "the search could add or remove outer atoms, so the element that meets the contact needn't be the one that usually ends this face"], "electron_barrier_eV": 0.97, "hole_barrier_eV": 2.17, "hse06_band_gap_eV": 3.14, "interface_energy_J_per_m2": 0.97, "interface_energy_with_no_reservoir_J_per_m2": 1.35, "values_are": "means over the cells", "cells_without_a_result": 0, "barrier_standard_error_eV": 0.27, "barrier_standard_error_is": "from the 0.27 eV by which such a contact's cells usually scatter", "chemical_potentials_against_the_elements_eV": {"Si": -0.36, "C": -0.36, "Zr": -0.4, "Ga": -0.81}, "cells": [{"contact_face": "(110)", "contact_strains_percent": [-1.9, -2.7], "area_angstrom2": 24.6, "formula": "C25Ga6Si24Zr14", "electron_barrier_eV": 0.97, "hole_barrier_eV": 2.17, "interface_energy_J_per_m2": 0.97, "rough_electron_barrier_at_the_opposite_face_eV": 0.74, "k_mesh": [6, 6, 1], "largest_force_eV_per_angstrom": 0.079, "relaxation_settled": true, "thickest_mixed_layer_angstrom": 0.0, "contact_atoms": 20, "contact_atoms_over_3.6_angstrom_from_the_semiconductors": 14, "structure_from_the_learned_potential": {"lattice_angstrom": [[0.0, 5.327, 0.0], [-4.614, -2.664, 0.0], [-2.179, -3.023, 36.557]], "species": ["Ga", "Ga", "Zr", "Zr", "Zr", "C", "C", "C", "Si", "Si", "Si", "C", "C", "C", "Si", "Si", "Si", "C", "C", "C", "Si", "Si", "Si", "C", "C", "C", "Si", "Si", "Si", "C", "C", "C", "Si", "Si", "Si", "C", "C", "C", "Si", "Si", "Si", "C", "C", "C", "Si", "Si", "Si", "C", "C", "C", "Si", "Si", "Si", "C", "Zr", "Zr", "Zr", "Ga", "Ga", "Zr", "Zr", "Zr", "Zr", "Ga", "Ga", "Zr", "Zr", "Zr", "Zr"], "cartesian_positions_angstrom": [[-3.861, 2.224, -14.278], [-1.537, 3.526, -14.278], [-1.532, 0.888, -12.546], [-4.597, 0.874, -12.013], [-3.076, -1.76, -12.013], [-0.01, 0.0, -10.403], [-1.542, 2.655, -10.401], [-3.066, 0.005, -10.392], [-0.033, 1.756, -9.749], [-3.048, 1.761, -9.747], [-1.536, -0.859, -9.747], [-4.614, -0.889, -7.874], [-3.078, 1.776, -7.871], [-1.538, 4.434, -7.871], [-4.613, 0.886, -7.237], [-3.077, 3.551, -7.237], [-1.539, 0.885, -7.232], [-1.537, 0.888, -5.351], [-3.075, -1.777, -5.352], [-4.614, 0.887, -5.352], [-4.612, -0.889, -4.72], [-1.538, 4.439, -4.72], [-3.077, 1.775, -4.72], [-4.614, -0.888, -2.836], [-1.538, 4.44, -2.836], [-3.076, 1.776, -2.836], [-3.076, 0.0, -2.205], [0.0, 0.0, -2.205], [-1.538, 2.664, -2.205], [-3.076, 0.0, -0.312], [0.0, 0.0, -0.312], [-1.538, 2.664, -0.312], [-4.614, -0.888, 0.312], [-1.538, 4.44, 0.312], [-3.076, 1.776, 0.312], [-4.614, -0.888, 2.199], [-1.538, 4.44, 2.199], [-3.076, 1.776, 2.199], [-1.538, 0.888, 2.83], [-3.076, -1.776, 2.83], [-4.614, 0.888, 2.83], [-1.538, 0.899, 4.736], [-3.085, -1.778, 4.73], [-4.605, 0.885, 4.736], [-4.612, -0.886, 5.366], [-1.541, 4.439, 5.306], [-3.074, 1.78, 5.365], [-1.548, 4.434, 7.157], [-3.086, 1.786, 7.288], [-4.609, -0.903, 7.289], [-1.536, 2.705, 7.849], [-3.038, -0.02, 7.852], [-0.071, 5.285, 7.852], [-0.32, 5.143, 9.682], [-4.521, -0.754, 10.029], [-2.915, 1.8, 10.029], [-1.461, 4.489, 11.384], [-1.415, 1.838, 12.467], [-3.733, 0.523, 12.467], [-3.715, 3.186, 13.459], [-2.142, 0.439, 14.916], [-0.699, 3.259, 14.916], [-3.726, 3.18, 16.412], [-3.72, 0.516, 17.378], [-1.417, 1.851, 17.38], [-1.412, 4.514, 18.378], [-4.449, -0.883, 19.832], [-2.993, 1.921, 19.834], [-1.401, 4.525, 21.401]]}, "structure_relaxed_in_r2scan": {"lattice_angstrom": [[0.0, 5.327, 0.0], [-4.614, -2.664, 0.0], [-2.2, -3.026, 36.435]], "species": ["Ga", "Ga", "Zr", "Zr", "Zr", "C", "C", "C", "Si", "Si", "Si", "C", "C", "C", "Si", "Si", "Si", "C", "C", "C", "Si", "Si", "Si", "C", "C", "C", "Si", "Si", "Si", "C", "C", "C", "Si", "Si", "Si", "C", "C", "C", "Si", "Si", "Si", "C", "C", "C", "Si", "Si", "Si", "C", "C", "C", "Si", "Si", "Si", "C", "Zr", "Zr", "Zr", "Ga", "Ga", "Zr", "Zr", "Zr", "Zr", "Ga", "Ga", "Zr", "Zr", "Zr", "Zr"], "cartesian_positions_angstrom": [[-3.816, 2.208, -14.299], [-1.529, 3.559, -14.305], [-1.544, 0.885, -12.43], [-4.599, 0.867, -12.047], [-3.087, -1.753, -12.049], [-0.01, 0.002, -10.402], [-1.541, 2.656, -10.403], [-3.066, 0.006, -10.397], [-0.023, 1.762, -9.76], [-3.058, 1.768, -9.76], [-1.536, -0.868, -9.759], [-4.613, -0.888, -7.874], [-3.078, 1.776, -7.874], [-1.539, 4.437, -7.874], [-4.614, 0.888, -7.243], [-3.076, 3.551, -7.243], [-1.539, 0.888, -7.242], [-1.538, 0.888, -5.35], [-3.076, -1.776, -5.35], [-4.614, 0.888, -5.35], [-4.614, -0.888, -4.723], [-1.538, 4.439, -4.723], [-3.077, 1.776, -4.723], [-4.614, -0.888, -2.836], [-1.538, 4.44, -2.836], [-3.076, 1.776, -2.836], [-3.076, 0.0, -2.205], [0.0, 0.0, -2.205], [-1.538, 2.664, -2.205], [-3.076, 0.0, -0.312], [0.0, 0.0, -0.312], [-1.538, 2.664, -0.312], [-4.614, -0.888, 0.312], [-1.538, 4.44, 0.312], [-3.076, 1.776, 0.312], [-4.614, -0.888, 2.199], [-1.538, 4.44, 2.199], [-3.076, 1.776, 2.199], [-1.538, 0.888, 2.83], [-3.076, -1.776, 2.83], [-4.614, 0.888, 2.83], [-1.538, 0.896, 4.729], [-3.083, -1.779, 4.721], [-4.607, 0.885, 4.729], [-4.61, -0.886, 5.366], [-1.543, 4.437, 5.315], [-3.073, 1.779, 5.365], [-1.549, 4.434, 7.161], [-3.084, 1.78, 7.275], [-4.615, -0.896, 7.279], [-1.541, 2.713, 7.878], [-3.032, -0.025, 7.878], [-0.069, 5.286, 7.857], [-0.322, 5.137, 9.684], [-4.497, -0.778, 10.076], [-2.922, 1.83, 10.087], [-1.442, 4.494, 11.413], [-1.396, 1.822, 12.479], [-3.734, 0.541, 12.478], [-3.672, 3.206, 13.425], [-2.138, 0.422, 14.9], [-0.694, 3.267, 14.904], [-3.723, 3.176, 16.355], [-3.72, 0.509, 17.317], [-1.416, 1.847, 17.305], [-1.412, 4.51, 18.28], [-4.459, -0.888, 19.71], [-2.979, 1.91, 19.71], [-1.422, 4.522, 21.321]]}}], "notes_on_the_results": {"notes": ["the search could add or remove atoms at the chemical potentials given, as if from a reservoir, and the interface energy includes what that gained; had the two crystals been their only source, with pure elements left over, the same cells would give 1.35 J/m², or less if those elements reacted in turn"]}, "run_times": ["structure search with the learned potential PET-MAD, 3 runs (69 to 171 atoms): 405 to 613 s each on 16 vCPUs (AMD EPYC, Intel Xeon).", "r²SCAN relaxation in our DFT code (69 atoms): 94 s on 16 vCPUs (AMD EPYC).", "r²SCAN single point in our DFT code (69 atoms): 129 s on 16 vCPUs (AMD EPYC)."]}